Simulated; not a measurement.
{"formula": "Y3RhIr2Zn2In", "space_group": "Amm2", "property": "Mössbauer parameters", "of": {"nucleus": "193Ir"}, "method": {"name": "r²SCAN", "program": "dft", "known_error": "These runs use's own PAW data, which differ from the ground state's."}, "notes": ["Spin–orbit coupling is left out, which can move the gradients at and beside Ir and In. In our tests it moved some heavy elements' by next to nothing, and Bi's in Bi₂Se₃ by over half."], "values": {"sites": {"Ir": {"isomer_shift_mm_per_s": 1.89, "quadrupole_splitting_mm_per_s": 3.69, "Vzz_1e21_V_per_m2": 23.9, "asymmetry": 0.03, "Vzz_axis": "along a"}}}, "structure": {"cell": {"a": 3.886, "b": 12.571, "c": 7.236}, "sites": [["Y", "2a", 0, 0, 0], ["Y", "4d", 0, 0.2084, 0.3983], ["Rh", "2a", 0, 0, 0.6135], ["Ir", "4e", 0.5, 0.1682, 0.1002], ["Zn", "4e", 0.5, 0.1272, 0.7276], ["In", "2b", 0.5, 0, 0.3573]], "relaxed_in": "r²SCAN", "starting_structure": "a calculated one from the Open Quantum Materials Database"}, "ground_state": {"method": "r²SCAN", "program": "dft", "energy_above_hull_meV_per_atom": 25, "magnetic_order": "none"}, "notes_on_the_results": {"notes": ["The parameters are for atoms at rest. Velocities are for the γ ray of 73 keV. The splitting has the sign of eQVzz, for the ground level's tabulated quadrupole moment Q of +751 mb (Stone, IAEA, INDC(NDS)-0833, 2021).", "By Löwdin's projections in the DFT code, Ir's d orbitals hold 8.32 electrons, and dxy + dx²−y² − (dxz + dyz)/2 − dz² is −0.01, with z along the axis of Vzz. These counts move charge from anions to cations, so they compare only between sites with like neighbours, and to about 0.03 electron. A positive imbalance makes Vzz more positive, but uneven p orbitals, which aren't counted, often outweigh it.", "The isomer shift is against Ir metal, from the density at the nucleus by a straight line that is fitted to the measured shifts of 7 sites. So few sites make the known error itself unsure, and five of them are complex ions, which we calculated in salts of our own choice."]}, "run_times": {"this_property": ["r²SCAN single point with electric field gradients (9 atoms, 2,304 k-points): 5.2 min on 4 vCPUs (Intel Xeon).", "r²SCAN single point with electric field gradients on a coarser k-mesh as a check (9 atoms, 1,080 k-points): 96 s on 4 vCPUs (Intel Xeon).", "r²SCAN single point (9 atoms, 540 k-points): 60 s on 4 vCPUs (Intel Xeon).", "Together these used 31 vCPU-minutes."]}}